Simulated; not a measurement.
{"formula": "ScMgZnAl", "space_group": "F-43m", "property": "Bader charges", "method": {"name": "r²SCAN, with Bader's analysis of the density", "program": "our DFT code", "known_error": "In our tests on over 100 crystals, our DFT code's and VASP's mean charges of an element differed by 0.01 e in the median, and by about 0.3 e at most, in perchlorates, where our DFT code's match a calculation with all the electrons."}, "notes": ["A Bader charge is not an oxidation state: in a salt it's usually smaller, and in an alloy it also counts how the atoms share the space.", "Our own script averages the atoms' charges, and gives any maximum of the density on a bond between two like atoms of a non-metal or metalloid to those atoms.", "Electrons between the atoms, as in an electride, count as an atom's unless the density has a maximum there."], "structure": {"cell": {"a": 6.636}, "sites": [["Sc", "4a", 0, 0, 0], ["Mg", "4b", 0.5, 0.5, 0.5], ["Zn", "4c", 0.25, 0.25, 0.25], ["Al", "4d", 0.75, 0.75, 0.75]], "relaxed_in": "r²SCAN", "starting_structure": "a calculated one from the Open Quantum Materials Database"}, "values": {"mean_charges_e": {"Sc": 1.31, "Mg": 1.55, "Zn": -1.28, "Al": -1.58}, "mean_basin_volumes_Å3": {"Sc": 12.7, "Mg": 6.1, "Zn": 24.9, "Al": 29.3}}, "ground_state": {"method": "r²SCAN", "program": "our DFT code", "energy_above_hull_meV_per_atom": 100, "magnetic_order": "none"}, "run_times": {"this_property": ["Our DFT code, r²SCAN single point with Bader charges (4 atoms, 14×14×14 k-mesh): 11 s on 4 vCPUs (Intel Xeon)."]}}